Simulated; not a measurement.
{"material": "amorphous Si₇₀Mg₃₀ oxynitride with 60% N", "nominal_atomic_percent": {"Mg": 13.0, "N": 34.0, "O": 22.67, "Si": 30.33}, "how_its_cells_were_made": "The learned potential PET-MAD-S 1.6 cooled 6 melts of about 100 atoms (starting temperature 3800 to 4200 K) at 84 to 93 K/ps, with its pressure corrected to DFT's, to 45% of their starting temperature, and then to 300 K in a few ps. VASP, in r²SCAN+rVV10 without spin, then relaxed each glass's atoms and volume at 0 K. Springs kept the hot anions from pairing. So fast a quench leaves more disorder than a real glass has, and the composition may really crystallise or unmix.", "cells": 6, "density": {"method": "The volume that VASP's r²SCAN+rVV10 gave after the learned potential's quench.", "known_error": "It was 4% from the measured density (root mean square) in 45 oxide glasses and dense films.", "g_per_cm3": 2.9}, "thermal_conductivity": {"method": "Calculated by the harmonic theory of Allen and Feldman, in r²SCAN+rVV10 without spin, by our plane-wave PAW DFT code. That relaxed each cell's atoms again at its volume, to 0.003 eV/Å, and found its force constants by perturbation theory, at 500 eV and Γ. They were interpolated to 4×4×4 wavevectors, with the long-ranged forces of the Born charges. A mode's diffusivity sums its couplings to the others by the heat flux, and we gave that sum's delta function a Gaussian's standard deviation of 1.6 meV, which is four spacings of the lower half of the modes. The modes have Bose–Einstein statistics, and the structure is frozen at every temperature. Anharmonicity, the long free paths of sound waves, any electrons' heat and a film's interfaces are left out.", "known_error": "It usually reads low, and it failed its check on films. For about 55 bulk oxide glasses at room temperature, it gave a median 0.8 of the measured value, and 0.65 to 1.1 for eight in ten. About a quarter of those were measured as diffusivities, which we multiplied by our own heat capacities. For 19 oxide and nitride films the median was 0.8 too, but that range was 0.5 to 1.6, and it predicted the changes between one laboratory's films no better than assuming none. In–Zn and In–Ga–Zn oxides read 0.45 to 0.75, and no oxide of Hf or Zr could be checked. Other temperatures are nearly unchecked, and the cold values can be much lower still, as Si₃N₄'s was at 100 K.", "numerical_tests": "In tests on three to fourteen oxide cells each, other k-points, a higher cutoff or HSE06 moved the value at 300 K by under 2%. Twice the atoms moved Al₂O₃'s by 2%, and SiO₂'s by −1 ± 8%. VASP's force constants, with our own sum, agreed within 3% in two cells.", "cautions": ["Some of these results are doubtful; see the notes after them."], "at_300_k_w_per_m_k": 1.24, "its_standard_error_over_the_cells": 0.02, "by_cell_at_300_k_w_per_m_k": {"1": 1.28, "2": 1.17, "3": 1.22, "4": 1.25, "5": 1.3, "6": 1.22}, "thermal_diffusivity_at_300_k_mm2_per_s": 0.571, "by_temperature_w_per_m_k": {"100 K": 0.498, "150 K": 0.776, "200 K": 0.981, "250 K": 1.13, "300 K": 1.24, "400 K": 1.39, "500 K": 1.47, "600 K": 1.53}, "notes_on_the_results": {"cautions": ["In cells 3, 4 and 5, halving or doubling the Gaussian changes the value at 100 K by 12 to 13%."]}}, "minimum_thermal_conductivity": {"method": "Cahill and Pohl's formula, for comparison, with the speeds of sound from Voigt's averages of VASP's r²SCAN+rVV10 elastic constants. For those a learned potential proposed how the ions follow a strain.", "known_error": "For about 75 oxides and nitrides, the value at 300 K was a median 1.0 times the measured one, and 0.7 to 1.6 for eight in ten. Such cells' Young's moduli average about a fifth under the measured ones, so the speeds are probably a tenth low.", "longitudinal_and_transverse_speeds_km_per_s": [8.44, 4.81], "at_300_k_w_per_m_k": 1.4, "at_high_temperature_w_per_m_k": 2.0}, "thermodynamics": {"method": "Our harmonic sums over the same r²SCAN+rVV10 modes of our DFT code, at constant volume.", "known_error": "They weren't checked against measurements. They leave out anharmonicity, expansion, the glass transition and the configurational entropy.", "heat_capacity_j_per_g_k": {"100 K": 0.217, "150 K": 0.382, "200 K": 0.527, "250 K": 0.649, "300 K": 0.75, "400 K": 0.897, "500 K": 0.992, "600 K": 1.06}, "vibrational_entropy_at_300_k_j_per_k_and_mole_of_atoms": 12.4, "zero_point_energy_mev_per_atom": 101.0}, "vibrations": {"method": "Our sums over the same harmonic r²SCAN+rVV10 modes and Allen–Feldman diffusivities of our DFT code, with the cells pooled. A participation ratio is 1 where all atoms share a mode's energy equally.", "known_error": "They weren't checked against measurements. In four cells of various glasses, VASP's wavenumbers agreed within about 5 cm⁻¹ (root mean square). So small a cell describes the lowest band poorly, and overstates a localised mode's participation ratio.", "columns": ["per cent of the modes", "their mean diffusivity in mm²/s", "per cent of the conductivity at 300 K", "their mean participation ratio at Γ", "per cent of the infrared intensity at Γ, by the Born charges of every cell"], "by_wavenumber_per_cm": {"0 to 100": [2.1, 1.49, 8.9, 0.22, 0.3], "100 to 200": [10.1, 0.799, 22.4, 0.38, 1.6], "200 to 300": [13.9, 0.672, 24.1, 0.42, 2.9], "300 to 400": [13.8, 0.604, 19.3, 0.48, 4.7], "400 to 500": [12.5, 0.488, 12.3, 0.48, 7.9], "500 to 600": [9.2, 0.367, 5.7, 0.41, 7.8], "600 to 700": [7.3, 0.261, 2.6, 0.33, 7.0], "700 to 800": [7.3, 0.194, 1.5, 0.25, 11.9], "800 to 900": [7.0, 0.19, 1.1, 0.21, 19.5], "900 to 1000": [7.2, 0.216, 1.0, 0.18, 19.2], "1000 to 1100": [6.0, 0.255, 0.8, 0.16, 12.1], "1100 to 1200": [2.9, 0.23, 0.3, 0.08, 4.2], "1200 to 1300": [0.6, 0.052, 0.0, 0.02, 1.0]}}, "dielectric_response": {"method": "Perturbation theory in r²SCAN+rVV10 by our DFT code, on a shifted 2×2×2 mesh, with the ions' part from the harmonic modes at Γ. One soft mode can dominate that part in a cell, so these are medians over every cell.", "known_error": "These weren't themselves checked against measurements. In 356 oxide cells both constants were a median 2% above those of a method in VASP, whose static constant erred by about 25% against measured oxides. That one was 1.6 to 1.8 times too high for five of nine films with much La or Zr, and only 0.4 to 0.6 of the four highest measured constants, those of Nb₂O₅, SrTa₂O₆, LaLuO₃ and a bismuth borate.", "electronic_dielectric_constant": 3.42, "static_dielectric_constant": 8.78, "mean_born_charges_e": {"Mg": 2.11, "N": -2.29, "O": -1.95, "Si": 3.12}}, "run_times": ["r²SCAN+rVV10 relaxation, perturbation theory with a field and Allen–Feldman sums in our DFT code, 6 runs (99 to 102 atoms): 376 to 444 s each on 16 vCPUs (AMD EPYC)."]}